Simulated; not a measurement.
{"formula": "CuTiPSe5", "space_group": "P-1", "property": "point defect", "of": {"defect": "interstitial Ti"}, "method": {"name": "r²SCAN+rVV10 supercell at one k-point, searched from several starting structures in PBEsol, corrected for its size, and set against HSE06's band edges", "program": "VASP 6.6.1, with our DFT code for the band edges and the permittivity, and pydefect 0.10.1 for the correction"}, "notes": ["Charges from +4 to +2 were calculated, in a supercell of 96 atoms whose images lie 11.4 Å apart. There, at one mean-value k-point, away from Γ, VASP relaxed nine defect structures with PBEsol, and then, with r²SCAN+rVV10, the best at each charge that the defect held. A relaxation stops, often at its first step in the second functional, once it is predicted to gain under 4 meV more in the first or 8 meV in the second, and that gain is counted. One that runs out of steps may have up to 50 meV left. The size correction (after Kumagai and Oba) uses a static permittivity of 6.7 to 19.0 by axis, from our DFT code's perturbation theory with r²SCAN. That functional gives this crystal a direct gap of only 0.40 eV, so the permittivity is a rough one, from a coarse k-mesh that avoids the points of high symmetry.", "The remaining notes are on the crystal's structure and ground state.", "r²SCAN+rVV10 puts Cu's and Ag's filled d levels too high, so such a compound's gap is typically 0.6 to 1.1 eV too narrow, and can close."], "caution": "Some of these results are doubtful; see the notes after them.", "structure": {"cell": {"a": 7.29, "b": 7.202, "c": 15.276, "alpha": 78.32, "beta": 89.96, "gamma": 76.75}, "sites": [["Cu", "2i", 0.0355, 0.3471, 0.3714], ["Cu", "2i", 0.447, 0.732, 0.8628], ["Ti", "2i", 0.2256, 0.4997, 0.4998], ["Ti", "2i", 0.2727, 0.5028, 0.9999], ["P", "2i", 0.0649, 0.2148, 0.1554], ["P", "2i", 0.4636, 0.6578, 0.6478], ["Se", "2i", 0.0088, 0.4596, 0.8848], ["Se", "2i", 0.0616, 0.2289, 0.529], ["Se", "2i", 0.0925, 0.0806, 0.2943], ["Se", "2i", 0.1534, 0.8667, 0.9257], ["Se", "2i", 0.2516, 0.5549, 0.3283], ["Se", "2i", 0.275, 0.4438, 0.6717], ["Se", "2i", 0.3191, 0.1395, 0.0716], ["Se", "2i", 0.4122, 0.8996, 0.7113], ["Se", "2i", 0.4393, 0.7597, 0.4997], ["Se", "2i", 0.4754, 0.612, 0.1003]], "relaxed_in": "r²SCAN+rVV10", "starting_structure": "a guess, made by putting other elements into another crystal's structure, and relaxing or resizing it with learned potentials"}, "values": {"host_band_gap_eV": 0.93, "stable_charges": [3, 2, 1], "further_charges_may_be_stable": true, "transition_levels": [{"charges": "+3/+2", "above_valence_band_eV": 0.04, "below_conduction_band_eV": 0.9}, {"charges": "+2/+1", "above_valence_band_eV": null, "below_conduction_band_eV": null}], "formation_energy_with_fermi_level_at_valence_band_top_eV": {"+4": 2.65, "+3": 2.39, "+2": 2.43, "+1": null}, "formation_energy_with_fermi_level_in_mid_gap_eV": 3.37, "growth_for_these_energies": {"favours_the_defect": "most", "chemical_potentials_from_elements_at_0_K_eV": {"Ti": -3.62}, "in_equilibrium_with": ["solid TiSe₂ from the Materials Project", "solid CuP₂Se from OQMD", "solid Cu₃PSe₄ from the Materials Project"]}, "opposite_growth": {"chemical_potentials_from_elements_at_0_K_eV": {"Ti": -4.1}, "in_equilibrium_with": ["elemental Se", "solid Cu₂PSe₄ from OQMD", "solid TiP₂Se₆ (structure by analogy)"], "adds_to_formation_energy_eV": 0.48}, "unpaired_electrons": {"+3": 1, "+2": 0}}, "ground_state": {"method": "r²SCAN+rVV10", "program": "our DFT code", "energy_above_hull_meV_per_atom": 0, "magnetic_order": "none"}, "notes_on_the_results": {"notes": ["Aligned by the mean electrostatic potential, HSE06's valence-band top lies 0.24 eV below r²SCAN+rVV10's, and its conduction-band bottom 0.32 eV above r²SCAN+rVV10's, whose gap is 0.37 eV with the supercell's settings. Unless it is said below, a deep level stays put while those edges move, so its depth changes by that edge's shift.", "The level (+2/+1) isn't settled: at a charge of +1, no state was found that holds its electron, but with a calculated band mass of 1.2 free-electron masses that would be bound too tightly for a hydrogen-like model. It isn't known whether the defect can turn negative.", "At a charge of +3, with one unpaired electron and 66% of the atoms' spin on two Ti, one P and one Se, it has 5 Se at 2.34 to 2.77 Å, and one Se atom has moved 1.0 Å away from it. At a charge of +2, it has 5 Se at 2.34 to 2.77 Å, and one Se atom has moved 0.9 Å away from it.", "From its element at 0 K, whatever else that would form, it costs 3.62 eV less.", "Where Ti has a partly filled d or f shell, its levels are less sure, since r²SCAN misplaces such a shell. That near the valence-band top, and at so high a charge, (+3/+2) may not lie in the gap at all, given the error of the correction for the cell's size.", "These further numbers aren't settled. With a calculated band mass of 1.2 free-electron masses, a hydrogen-like model would bind the electron at a charge of +1 by roughly 0.52 eV, though it doesn't hold for so tight an orbit.", "Whether a charge more negative than +1 is stable isn't known, since that turns on an energy that this method can't give.", "These numbers aren't settled, and are only for information. With the Fermi level at the valence-band top, the formation energy came out at 3.11 eV or less at a charge of +1 and 3.92 eV or less at 0. A bound isn't a run's energy, but that of the next charge with a weakly bound carrier added.", "At a charge of +4, where it isn't stable, the last carriers may be the band's own, which only so small a cell holds near the defect. The size correction reaches 1.9 eV, so the energy at a charge of +4 is less sure. The level (+3/+2) lies inside r²SCAN's own valence band, and would leave the gap if it moved with that edge to HSE06's. Each charge's spin was chosen at a k-point that splits degenerate levels, and in PBEsol unless another came close there, so a higher one may be the true one. Only its likeliest places were calculated, so a lower one may have been missed. Only the nearest neighbours are listed, so longer bonds may be left out."], "on_the_method": {"known_error": "This sort of defect wasn't checked systematically, but donors' levels deeper than 0.1 eV were 0.4 eV from measured ones on average, and anion vacancies' 0.6 eV; formation energies were 0.5 eV off for Schottky and Frenkel pairs, nearly all in halides, and a like calculation of neutral oxygen vacancies was 0.8 eV off."}}, "run_times": {"this_property": ["Our DFT code, r²SCAN single point, 2 runs (32 atoms): 12 s (16 k-points) and 31 s (60 k-points) on 16 vCPUs (AMD EPYC).", "Our DFT code, r²SCAN single point with band energies, 3 runs (32 atoms): from 21 s (24 k-points, bands at 4 k-points) to 87 s (36 k-points, bands at 134 k-points) on 16 vCPUs, summing to 2.4 min.", "Our DFT code, HSE06 single point with band energies (32 atoms, 12 k-points, bands at 2 k-points): 5.8 min on 32 vCPUs (Intel Xeon).", "Our DFT code, HSE06 single point (32 atoms, 12 k-points): 4.2 min on 32 vCPUs (Intel Xeon).", "Our DFT code, r²SCAN DFPT permittivity and Born charges with their ground state (32 atoms, 12 k-points): 32 min on 16 vCPUs (AMD EPYC).", "Our DFT code, r²SCAN DFPT Γ-point phonons with their ground state (32 atoms, 12 k-points): 2.6 min on 16 vCPUs (AMD EPYC).", "pydefect, finite-size charge corrections, 12 runs: 2 to 3 s each on 4 vCPUs, summing to 31 s.", "Its runs, timed or not, include those on the perfect crystal, and any on an element, but not those behind its hull of competing phases."]}}